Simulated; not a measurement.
{"formula": "Ba3YIr2O9", "space_group": "P-3m1", "property": "electric field gradients and quadrupole couplings", "method": {"name": "r²SCAN", "program": "dft", "known_error": "These runs use the DFT code's usual PAW data, as the ground state did."}, "notes": ["The gradients are for atoms at rest. Vzz is the tensor's principal value of largest size. A coupling is the size of eQVzz/h, for the isotope's tabulated quadrupole moment Q (Stone, IAEA, INDC(NDS)-0833, 2021). A site's number counts its element's sites in the structure's order.", "Spin–orbit coupling is left out, which can move the gradients at and beside Ir. In our tests it moved some heavy elements' by next to nothing, and Bi's in Bi₂Se₃ by over half.", "The gradients are those of the magnetic state, whose order, uneven filling of the orbitals or slight distortion can give a site a gradient or an asymmetry that the structure's symmetry forbids. Where it makes a site's atoms differ, the largest is given. An NQR line leaves out the hyperfine field of that order, which would split it.", "The gradient at Ir depends on how its open d shell is filled, which spin–orbit coupling, left out here, can change. In our tests on four salts of Fe with nearly degenerate d orbitals, the splittings were mostly 1.6 to 3 times too large.", "The remaining notes are on the crystal's structure and ground state.", "Without a U, r²SCAN can turn an insulating oxide or halide with moments into a metal.", "The magnetic orders were compared without spin–orbit coupling, which is strong on Ir, and can change which is lowest.", "r²SCAN can give a metal moments that are too large, or that the real one lacks, and can choose the wrong order."], "caution": "Some of these results are doubtful; see the notes after them.", "structure": {"cell": {"a": 5.827, "c": 7.153}, "sites": [["Ba", "1a", 0, 0, 0], ["Ba", "2d", "1/3", "2/3", 0.3274], ["Y", "1b", 0, 0, 0.5], ["Ir", "2d", "1/3", "2/3", 0.8421], ["O", "3e", 0.5, 0, 0], ["O", "6i", 0.1767, 0.8233, 0.6811]], "relaxed_in": "r²SCAN", "starting_structure": "a calculated one from the Alexandria database"}, "values": {"sites": {"Ba1": {"Vzz_1e21_V_per_m2": 0.18, "asymmetry": 0.0, "isotope": "137Ba", "quadrupole_coupling_size_MHz": 1.04, "highest_NQR_line_MHz": 0.521}, "Ba2": {"Vzz_1e21_V_per_m2": 0.12, "asymmetry": 0.0, "isotope": "137Ba", "quadrupole_coupling_size_MHz": 0.657, "highest_NQR_line_MHz": 0.328}, "Y": {"Vzz_1e21_V_per_m2": -1.21, "asymmetry": 0.0}, "Ir": {"Vzz_1e21_V_per_m2": -0.78, "asymmetry": 0.0, "Vzz_axis": "along c", "isotope": "191Ir", "quadrupole_coupling_size_MHz": 15.4, "highest_NQR_line_MHz": 7.69}, "O1": {"Vzz_1e21_V_per_m2": 11.5, "asymmetry": 0.02, "isotope": "17O", "quadrupole_coupling_size_MHz": 7.14, "highest_NQR_line_MHz": 2.14}, "O2": {"Vzz_1e21_V_per_m2": 9.42, "asymmetry": 0.01, "isotope": "17O", "quadrupole_coupling_size_MHz": 5.83, "highest_NQR_line_MHz": 1.75}}}, "ground_state": {"method": "r²SCAN", "program": "dft", "energy_above_hull_meV_per_atom": 18, "magnetic_order": "ferromagnetic"}, "notes_on_the_results": {"notes": ["At Ir, a coarser mesh of k-points changes the gradient by 17%.", "By Löwdin's projections in the DFT code, Ir's d orbitals hold 6.90 electrons, and dxy + dx²−y² − (dxz + dyz)/2 − dz² is −0.01, with z along the axis of Vzz. These counts move charge from anions to cations, so they compare only between sites with like neighbours, and to about 0.03 electron. A positive imbalance makes Vzz more positive, but uneven p orbitals, which aren't counted, often outweigh it.", "The gradient at Ir is less sure than the known error says.", "At Ba1, Ba2, Y, O1 and O2, a coarser mesh of k-points may change the gradient by up to a quarter, or by 0.04 × 10²¹ V/m² where it is small.", "The remaining notes are on the crystal's structure and ground state.", "The crystal lies 18 meV per atom above another structure of this formula, one from the Materials Project in space group P6_3/mmc.", "The Ir ions lie on a symmetry axis and, by a rough count from the net moment, may have their d level partly filled, and no run started from a Jahn–Teller distortion that alternates from ion to ion. So r²SCAN could have missed a gap that needs such a distortion, or an order of the orbitals or charges."]}, "run_times": {"this_property": ["r²SCAN single point with electric field gradients (15 atoms, 972 k-points, spin-polarised): 97 s on 4 vCPUs (Intel Xeon).", "r²SCAN single point with electric field gradients on a coarser k-mesh as a check (15 atoms, 525 k-points, spin-polarised): 92 s on 4 vCPUs (Intel Xeon).", "r²SCAN single point (15 atoms, 576 k-points, spin-polarised): 20 s on 16 vCPUs (AMD EPYC).", "Together these used 18 vCPU-minutes."]}}